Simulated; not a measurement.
{"formula": "SrPtSn", "space_group": "P-62m", "property": "electric field gradients and quadrupole couplings", "method": {"name": "r²SCAN", "program": "dft", "known_error": "These runs use's own PAW data, which differ from the ground state's."}, "notes": ["The gradients are for atoms at rest. Vzz is the tensor's principal value of largest size. A coupling is the size of eQVzz/h, for the isotope's tabulated quadrupole moment Q (Stone, IAEA, INDC(NDS)-0833, 2021). A site's number counts its element's sites in the structure's order.", "Spin–orbit coupling is left out, which can move the gradients at and beside Pt and Sn. In our tests it moved some heavy elements' by next to nothing, and Bi's in Bi₂Se₃ by over half."], "caution": "Some of these results are doubtful; see the notes after them.", "structure": {"cell": {"a": 7.6, "c": 4.339}, "sites": [["Sr", "3f", 0.4153, 0, 0], ["Pt", "1a", 0, 0, 0], ["Pt", "2d", "1/3", "2/3", 0.5], ["Sn", "3g", 0.7536, 0, 0.5]], "relaxed_in": "r²SCAN", "starting_structure": "a calculated one from the Alexandria database"}, "values": {"sites": {"Sr": {"Vzz_1e21_V_per_m2": -4.04, "asymmetry": 0.58, "isotope": "87Sr", "quadrupole_coupling_size_MHz": 29.8, "highest_NQR_line_MHz": 4.83}, "Pt1": {"Vzz_1e21_V_per_m2": -4.21, "asymmetry": 0.0, "Vzz_axis": "along c"}, "Pt2": {"Vzz_1e21_V_per_m2": 41.2, "asymmetry": 0.0, "Vzz_axis": "along c"}, "Sn": {"Vzz_1e21_V_per_m2": 7.66, "asymmetry": 0.78}}}, "ground_state": {"method": "r²SCAN", "program": "dft", "energy_above_hull_meV_per_atom": 52, "magnetic_order": "none"}, "notes_on_the_results": {"notes": ["By Löwdin's projections in the DFT code, Pt1's d orbitals hold 9.02 electrons, and dxy + dx²−y² − (dxz + dyz)/2 − dz² is +0.16, with z along the axis of Vzz; Pt2's d orbitals hold 9.18 electrons, and dxy + dx²−y² − (dxz + dyz)/2 − dz² is −0.01, with z along the axis of Vzz. These counts move charge from anions to cations, so they compare only between sites with like neighbours, and to about 0.03 electron. A positive imbalance makes Vzz more positive, but uneven p orbitals, which aren't counted, often outweigh it.", "The gradient at Pt1 and Pt2 is what is left of large parts that cancel.", "At Sr and Sn, a coarser mesh of k-points may change the gradient by up to a quarter, or by 0.04 × 10²¹ V/m² where it is small.", "We haven't compared a gradient at Pt1 and Pt2 with measurement, so the known error doesn't cover it.", "The remaining notes are on the crystal's structure and ground state.", "The crystal lies 52 meV per atom above another structure of this formula, a measured one (COD 1535520) in space group Pnma."]}, "run_times": {"this_property": ["r²SCAN single point with electric field gradients (9 atoms, 2,299 k-points): 3.5 min on 4 vCPUs (Intel Xeon).", "r²SCAN single point with electric field gradients on a coarser k-mesh as a check (9 atoms, 1,215 k-points): 82 s on 4 vCPUs (Intel Xeon).", "r²SCAN single point (9 atoms, 588 k-points): 42 s on 4 vCPUs (Intel Xeon).", "Together these used 22 vCPU-minutes."]}}